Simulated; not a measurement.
{"formula": "ThTa2O7", "space_group": "C2/m", "property": "band gap", "method": {"name": "HSE06, without phonons or spin–orbit coupling, but for the values that name the coupling", "program": "dft"}, "notes": ["The change that spin–orbit coupling makes to the gap is from HSE06 made self-consistent with it.", "Coordinates of k are in the reciprocal axes of the conventional cell."], "values": {"band_gap_eV": 4.27, "gap_type": "direct", "valence_top_at": "zone-boundary point k = (1, 0, 0)", "conduction_bottom_at": "zone-boundary point k = (1, 0, 0)", "least_direct_gap_eV": 4.27, "band_gap_with_spin_orbit_eV": 4.26, "least_direct_gap_with_spin_orbit_eV": 4.26}, "structure": {"cell": {"a": 15.49, "b": 3.887, "c": 8.354, "beta": 96.01}, "sites": [["Th", "4i", 0.1877, 0, 0.1671], ["Ta", "4i", 0.3918, 0, 0.5198], ["Ta", "4i", 0.4289, 0, 0.1334], ["O", "4i", 0.0855, 0, 0.8891], ["O", "4i", 0.1069, 0, 0.4347], ["O", "4i", 0.3032, 0, 0.6651], ["O", "4i", 0.3051, 0, 0.0027], ["O", "4i", 0.3326, 0, 0.3073], ["O", "4i", 0.4435, 0, 0.8916], ["O", "4i", 0.4875, 0, 0.3587]], "relaxed_in": "r²SCAN", "starting_structure": "a calculated one from the Materials Project"}, "ground_state": {"method": "r²SCAN", "program": "dft", "energy_above_hull_meV_per_atom": 0, "band_gap_eV": 3.22, "band_gap_with_spin_orbit_eV": 3.21, "magnetic_order": "none"}, "notes_on_the_results": {"on_the_method": {"known_error": "In our tests on 35 oxides of early transition metals to which it gave over 4 eV, HSE06's gap was always wider than the measured one, mostly an edge of absorption, by 1.0 eV on average."}}, "run_times": {"this_property": ["HSE06 single point with band energies, 2 runs (20 atoms, 25 k-points): 14 s (bands at 1 k-point) and 29 s (bands at 5 k-points) on 16 vCPUs.", "HSE06+SOC single point with band energies (20 atoms, 25 k-points, bands at 1 k-point): 3.2 min on 32 vCPUs (Intel Xeon).", "Together these used 1.9 vCPU-hours."]}}